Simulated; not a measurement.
{"formula": "VPt12Zn3", "space_group": "P4/mmm", "property": "magnetic ground state among collinear orders", "method": {"name": "r²SCAN", "program": "dft", "known_error": "On metals of V to Ni other than oxides and halides in our tests, it told rightly whether a magnet has a net moment or is an antiferromagnet in 82 of 96, made strong magnets' net moments 14% too large on average, and gave moments to 13 of 22 that have no magnetic order. Its competing phases and elements may have used any of our builds. Put on one zero, their energies agreed within 0.13 meV per atom in nine of ten, but about one magnetic run in fifty ended in another state."}, "notes": ["The moments are spins alone, and a site's is that within a sphere whose radius is about 0.4 of its atom's shortest bond.", "A label such as Pt1 counts that element's sites, in the structure's order.", "The values with spin–orbit coupling rest on a further run, with no atom moved and the spins started along c. All the others leave it out.", "Plain r²SCAN's moments in the antiferromagnetic metals that we tested were about right where the measured ones are large, but 1 to 2 μB too high where those are about 2 μB or less. Plain r²SCAN also gives moments, small or large, to many metals that have no magnetic order."], "caution": "Some of these results are doubtful; see the notes after them.", "values": {"magnetic_order": "antiferromagnetic", "kind_of_order_is_decided_in_this_method": false, "net_moment_μB_per_formula_unit": 0.0, "site_moments_μB": {"V": [1.19, -1.19], "Pt1": [0.08, -0.08], "Pt3": [0.04, -0.04], "Pt4": [0.05, -0.05]}, "with_spin_orbit": {"sizes_of_spin_moments_μB": {"V": 1.21}}, "without_it_on_the_same_k_points": {"sizes_of_spin_moments_μB": {"V": 1.21}}, "list_of_orders": [{"order": "the ground state's order (spins opposed in none of the V–V pairs at 3.89 Å and all at 15.58 Å)", "energy_meV_per_magnetic_atom": -2.6}, {"order": "spins opposed in all of the V–V pairs at 3.89 Å and none at 15.58 Å", "energy_meV_per_magnetic_atom": -1.6}, {"order": "parallel spins", "energy_meV_per_magnetic_atom": 0}, {"order": "spins opposed in all of the V–V pairs at 3.89 Å and all at 15.58 Å", "energy_meV_per_magnetic_atom": 4.7}]}, "structure": {"cell": {"a": 3.891, "c": 15.577}, "sites": [["V", "1a", 0, 0, 0], ["Pt", "1c", 0.5, 0.5, 0], ["Pt", "1d", 0.5, 0.5, 0.5], ["Pt", "2h", 0.5, 0.5, 0.2486], ["Pt", "4i", 0, 0.5, 0.1223], ["Pt", "4i", 0, 0.5, 0.3747], ["Zn", "1b", 0, 0, 0.5], ["Zn", "2g", 0, 0, 0.2519]], "relaxed_in": "r²SCAN", "starting_structure": "a calculated one from the Alexandria database"}, "ground_state": {"method": "r²SCAN", "program": "dft", "energy_above_hull_meV_per_atom": 1}, "notes_on_the_results": {"notes": ["By their coarse meshes of k-points, the list's energies can be several meV off.", "The magnetic order is undecided, since the lowest states are too close to rank with confidence. One of them has a net moment of 0.8 μB per formula unit, and the values are for another. Spins are parallel out to 14.03 Å, and opposed in 1/3 of the V–V pairs at 15.57 Å and in half at 16.05 Å. The spins form alternating (001) layers, 15.6 Å apart.", "This is the lowest state found from eight collinear starts. The list's distances and energies, per V, are from rougher runs with fewer k-points, on the structure relaxed from parallel spins. With the full k-points, and relaxed only where that promised a gain, this state lies 1.3 meV per V below parallel spins. Relaxing this order promised next to no gain, so its structure is the one to which the parallel start relaxed. The list leaves out further states, from +17.2 up."]}}